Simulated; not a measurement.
{"material": "amorphous AlLuO₃ on 4H-SiC", "family": "amorphous insulators on GaN and silicon carbide", "design": {"channel": "4H-SiC", "host": "Lu", "guest": "Al", "share": 0.5, "nitrogen": 0}, "what": "one periodic stack of amorphous AlLuO₃ and 4H-SiC(0001), with two interfaces", "formula": "Al21Lu21C120H24O75Si120", "method": "Quenched from the melt with the learned potential PET-MAD, and partly relaxed in r²SCAN with the channel's inner planes held. The barriers use this stack's line-up, HSE06 edges for the channel, and dielectric-dependent PBE0 edges for the vibrating glass. The channel is two mirrored halves, whose backs are capped with hydrogen and face each other across a gap.", "check_against_measurements": {"summary": "Barriers for holes were compared with 18 photoemission values from three groups, mostly of simple oxides on GaN. A change of insulator within one group's values was 0.63 eV off, against 1.03 eV for predicting no change, but among the metal oxides alone it was hardly better than predicting no change. Barriers for electrons failed the same check (1.6 eV off, no better than no change), and oxynitrides, the interface's own dipole and the other properties are unchecked.", "properties": {"barrier for holes": {"bar": "missed, with an error in a change of 0.63 eV, where 0.5 was allowed and predicting no change gives 1.03", "least_change_taken_as_resolved": "0.65 eV"}}, "failed": {"barrier for electrons": "an error in a change of 1.63 eV, against a bar of 0.50 and 1.60 for predicting no change"}}, "known_limit": "Against 12 measured cases on GaN and SiC, ten of this method's conduction edges were within about 0.8 eV, as often high as low. MgO's was about 3 eV too low, and that of an oxide of Al and Ti 1.5 eV too high. So a change in the barrier for electrons between insulators was no better than predicting none.", "caveats": ["By our own rule, a cell is partly crystallised if its cations' strongest Bragg peak is over half a perfect crystal's. Glassy ones have 0.15 to 0.4 of it, and some lie between.", "The hybrid's gaps of these glasses can miss those of real films by about 2 eV either way. Silica's is 9.9 eV against a measured 8.9 (Afanas'ev and Stesmans, 2000), and MgO's barriers on GaN are 2.3 eV for holes and 0.1 for electrons, against a measured 1.2 and 2.8 (Supardan and colleagues, 2019)."], "against_photoemission": "This very pair wasn't compared. In the check's Al₂O₃ on 4H-SiC, the insulator's conduction edge over the channel's valence edge is 0.82 eV below one group's measured value, and the barrier for holes is 0.71 eV above one group's measured value. In the check's Al₂Hf₂O₇ on 4H-SiC, the insulator's conduction edge over the channel's valence edge is 0.24 eV below one group's measured value, and the barrier for holes is 1.01 eV above one group's measured value. This design may miss by another amount.", "quench_ps": 13.8, "partly_crystallised": false, "strongest_bragg_peak_of_the_cations": 0.495, "barriers_ev": {"electrons": 0.57, "holes": 2.69}, "r2scan_gap_at_one_k_point_ev": 2.893, "largest_force_left_ev_angstrom": 0.078, "structure_from_learned_potential": {"lattice_angstrom": [[9.228, 5.328, 0.0], [-9.228, 5.328, 0.0], [0.0, 0.0, 44.248]], "sites_fractional": [["Si", 0.9979, 0.5014, 0.6199], ["Si", 0.1689, 0.836, 0.6205], ["Si", 0.9962, 0.0022, 0.6188], ["Si", 0.1695, 0.342, 0.6201], ["Si", 0.3366, 0.6709, 0.6204], ["Si", 0.3318, 0.1648, 0.6205], ["Si", 0.4947, 0.5009, 0.6206], ["Si", 0.6659, 0.8389, 0.6189], ["Si", 0.4996, 0.0015, 0.6187], ["Si", 0.6608, 0.3352, 0.6194], ["Si", 0.836, 0.6727, 0.6193], ["Si", 0.834, 0.1692, 0.6181], ["C", 0.167, 0.6682, 0.6067], ["C", 0.3326, 0.0009, 0.6051], ["C", 0.1665, 0.1703, 0.6069], ["C", 0.334, 0.5051, 0.6049], ["C", 0.4993, 0.8353, 0.6047], ["C", 0.4951, 0.3344, 0.6055], ["C", 0.6654, 0.6687, 0.6068], ["C", 0.8319, 0.0019, 0.6039], ["C", 0.6662, 0.1701, 0.6055], ["C", 0.8314, 0.5022, 0.6057], ["C", 0.003, 0.8375, 0.6053], ["C", 0.0007, 0.337, 0.6052], ["Si", 0.1669, 0.6669, 0.5631], ["Si", 0.3329, 0.0, 0.5625], ["Si", 0.1669, 0.1676, 0.5631], ["Si", 0.3335, 0.501, 0.5625], ["Si", 0.4996, 0.8333, 0.5622], ["Si", 0.4987, 0.3334, 0.5627], ["Si", 0.6661, 0.6667, 0.563], ["Si", 0.833, 0.0001, 0.5619], ["Si", 0.6664, 0.1673, 0.5625], ["Si", 0.833, 0.5002, 0.5627], ["Si", 0.0009, 0.834, 0.5625], ["Si", 0.0004, 0.3342, 0.5625], ["C", 0.1667, 0.5, 0.5483], ["C", 0.3333, 0.8333, 0.5483], ["C", 0.1667, 1.0, 0.5483], ["C", 0.3333, 0.3333, 0.5483], ["C", 0.5, 0.6667, 0.5483], ["C", 0.5, 0.1667, 0.5483], ["C", 0.6667, 0.5, 0.5483], ["C", 0.8333, 0.8333, 0.5483], ["C", 0.6667, 1.0, 0.5483], ["C", 0.8333, 0.3333, 0.5483], ["C", 0.0, 0.6667, 0.5483], ["C", 0.0, 0.1667, 0.5483], ["Si", 0.1667, 0.5, 0.5055], ["Si", 0.3333, 0.8333, 0.5055], ["Si", 0.1667, 1.0, 0.5055], ["Si", 0.3333, 0.3333, 0.5055], ["Si", 0.5, 0.6667, 0.5055], ["Si", 0.5, 0.1667, 0.5055], ["Si", 0.6667, 0.5, 0.5055], ["Si", 0.8333, 0.8333, 0.5055], ["Si", 0.6667, 1.0, 0.5055], ["Si", 0.8333, 0.3333, 0.5055], ["Si", 0.0, 0.6667, 0.5055], ["Si", 0.0, 0.1667, 0.5055], ["C", 0.1667, 0.6667, 0.4913], ["C", 0.3333, 0.0, 0.4913], ["C", 0.1667, 0.1667, 0.4913], ["C", 0.3333, 0.5, 0.4913], ["C", 0.5, 0.8333, 0.4913], ["C", 0.5, 0.3333, 0.4913], ["C", 0.6667, 0.6667, 0.4913], ["C", 0.8333, 0.0, 0.4913], ["C", 0.6667, 0.1667, 0.4913], ["C", 0.8333, 0.5, 0.4913], ["C", 0.0, 0.8333, 0.4913], ["C", 0.0, 0.3333, 0.4913], ["Si", 0.1667, 0.6667, 0.4486], ["Si", 0.3333, 0.0, 0.4486], ["Si", 0.1667, 0.1667, 0.4486], ["Si", 0.3333, 0.5, 0.4486], ["Si", 0.5, 0.8333, 0.4486], ["Si", 0.5, 0.3333, 0.4486], ["Si", 0.6667, 0.6667, 0.4486], ["Si", 0.8333, 0.0, 0.4486], ["Si", 0.6667, 0.1667, 0.4486], ["Si", 0.8333, 0.5, 0.4486], ["Si", 0.0, 0.8333, 0.4486], ["Si", 0.0, 0.3333, 0.4486], ["C", 1.0, 0.5, 0.4345], ["C", 0.1667, 0.8333, 0.4345], ["C", 0.0, 0.0, 0.4345], ["C", 0.1667, 0.3333, 0.4345], ["C", 0.3333, 0.6667, 0.4345], ["C", 0.3333, 0.1667, 0.4345], ["C", 0.5, 0.5, 0.4345], ["C", 0.6667, 0.8333, 0.4345], ["C", 0.5, 1.0, 0.4345], ["C", 0.6667, 0.3333, 0.4345], ["C", 0.8333, 0.6667, 0.4345], ["C", 0.8333, 0.1667, 0.4345], ["Si", 1.0, 0.5, 0.3917], ["Si", 0.1667, 0.8333, 0.3917], ["Si", 0.0, 0.0, 0.3917], ["Si", 0.1667, 0.3333, 0.3917], ["Si", 0.3333, 0.6667, 0.3917], ["Si", 0.3333, 0.1667, 0.3917], ["Si", 0.5, 0.5, 0.3917], ["Si", 0.6667, 0.8333, 0.3917], ["Si", 0.5, 1.0, 0.3917], ["Si", 0.6667, 0.3333, 0.3917], ["Si", 0.8333, 0.6667, 0.3917], ["Si", 0.8333, 0.1667, 0.3917], ["C", 0.1667, 0.6667, 0.3775], ["C", 0.3333, 0.0, 0.3775], ["C", 0.1667, 0.1667, 0.3775], ["C", 0.3333, 0.5, 0.3775], ["C", 0.5, 0.8333, 0.3775], ["C", 0.5, 0.3333, 0.3775], ["C", 0.6667, 0.6667, 0.3775], ["C", 0.8333, 0.0, 0.3775], ["C", 0.6667, 0.1667, 0.3775], ["C", 0.8333, 0.5, 0.3775], ["C", 0.0, 0.8333, 0.3775], ["C", 0.0, 0.3333, 0.3775], ["H", 0.1667, 0.6667, 0.3533], ["H", 0.3333, 0.0, 0.3533], ["H", 0.1667, 0.1667, 0.3533], ["H", 0.3333, 0.5, 0.3533], ["H", 0.5, 0.8333, 0.3533], ["H", 0.5, 0.3333, 0.3533], ["H", 0.6667, 0.6667, 0.3533], ["H", 0.8333, 0.0, 0.3533], ["H", 0.6667, 0.1667, 0.3533], ["H", 0.8333, 0.5, 0.3533], ["H", 0.0, 0.8333, 0.3533], ["H", 0.0, 0.3333, 0.3533], ["Si", 0.0078, 0.5032, 0.9996], ["Si", 0.1685, 0.8363, 0.0004], ["Si", 0.0019, 0.0008, 0.0003], ["Si", 0.171, 0.3385, 0.9979], ["Si", 0.3327, 0.6689, 0.0001], ["Si", 0.3307, 0.1656, 0.999], ["Si", 0.4997, 0.5042, 1.0], ["Si", 0.6746, 0.8377, 0.0013], ["Si", 0.5025, 0.0047, 0.9981], ["Si", 0.6675, 0.334, 0.9998], ["Si", 0.8358, 0.6693, 0.0022], ["Si", 0.8368, 0.1667, 0.0005], ["C", 0.1685, 0.6701, 0.0145], ["C", 0.3358, 0.0032, 0.014], ["C", 0.1671, 0.1696, 0.0129], ["C", 0.3341, 0.5026, 0.0142], ["C", 0.5034, 0.8364, 0.0127], ["C", 0.4994, 0.3345, 0.0128], ["C", 0.6671, 0.6672, 0.0151], ["C", 0.8382, 0.0021, 0.0151], ["C", 0.669, 0.1689, 0.0139], ["C", 0.8367, 0.5006, 0.0133], ["C", 0.0018, 0.8359, 0.0151], ["C", 0.0047, 0.3358, 0.0138], ["Si", 0.1669, 0.6671, 0.057], ["Si", 0.3341, 0.0009, 0.0566], ["Si", 0.1666, 0.1673, 0.0564], ["Si", 0.3331, 0.5002, 0.0568], ["Si", 0.5004, 0.834, 0.0563], ["Si", 0.4995, 0.3331, 0.0564], ["Si", 0.6662, 0.6665, 0.0574], ["Si", 0.8344, 0.0004, 0.0574], ["Si", 0.6667, 0.167, 0.0566], ["Si", 0.8341, 0.4996, 0.0567], ["Si", 0.0004, 0.8341, 0.0574], ["Si", 0.0013, 0.3339, 0.0566], ["C", 0.1667, 0.5, 0.071], ["C", 0.3333, 0.8333, 0.071], ["C", 0.1667, 1.0, 0.071], ["C", 0.3333, 0.3333, 0.071], ["C", 0.5, 0.6667, 0.071], ["C", 0.5, 0.1667, 0.071], ["C", 0.6667, 0.5, 0.071], ["C", 0.8333, 0.8333, 0.071], ["C", 0.6667, 1.0, 0.071], ["C", 0.8333, 0.3333, 0.071], ["C", 0.0, 0.6667, 0.071], ["C", 0.0, 0.1667, 0.071], ["Si", 0.1667, 0.5, 0.1138], ["Si", 0.3333, 0.8333, 0.1138], ["Si", 0.1667, 1.0, 0.1138], ["Si", 0.3333, 0.3333, 0.1138], ["Si", 0.5, 0.6667, 0.1138], ["Si", 0.5, 0.1667, 0.1138], ["Si", 0.6667, 0.5, 0.1138], ["Si", 0.8333, 0.8333, 0.1138], ["Si", 0.6667, 1.0, 0.1138], ["Si", 0.8333, 0.3333, 0.1138], ["Si", 0.0, 0.6667, 0.1138], ["Si", 0.0, 0.1667, 0.1138], ["C", 0.1667, 0.6667, 0.1281], ["C", 0.3333, 0.0, 0.1281], ["C", 0.1667, 0.1667, 0.1281], ["C", 0.3333, 0.5, 0.1281], ["C", 0.5, 0.8333, 0.1281], ["C", 0.5, 0.3333, 0.1281], ["C", 0.6667, 0.6667, 0.1281], ["C", 0.8333, 0.0, 0.1281], ["C", 0.6667, 0.1667, 0.1281], ["C", 0.8333, 0.5, 0.1281], ["C", 0.0, 0.8333, 0.1281], ["C", 0.0, 0.3333, 0.1281], ["Si", 0.1667, 0.6667, 0.1707], ["Si", 0.3333, 0.0, 0.1707], ["Si", 0.1667, 0.1667, 0.1707], ["Si", 0.3333, 0.5, 0.1707], ["Si", 0.5, 0.8333, 0.1707], ["Si", 0.5, 0.3333, 0.1707], ["Si", 0.6667, 0.6667, 0.1707], ["Si", 0.8333, 0.0, 0.1707], ["Si", 0.6667, 0.1667, 0.1707], ["Si", 0.8333, 0.5, 0.1707], ["Si", 0.0, 0.8333, 0.1707], ["Si", 0.0, 0.3333, 0.1707], ["C", 1.0, 0.5, 0.1848], ["C", 0.1667, 0.8333, 0.1848], ["C", 0.0, 0.0, 0.1848], ["C", 0.1667, 0.3333, 0.1848], ["C", 0.3333, 0.6667, 0.1848], ["C", 0.3333, 0.1667, 0.1848], ["C", 0.5, 0.5, 0.1848], ["C", 0.6667, 0.8333, 0.1848], ["C", 0.5, 1.0, 0.1848], ["C", 0.6667, 0.3333, 0.1848], ["C", 0.8333, 0.6667, 0.1848], ["C", 0.8333, 0.1667, 0.1848], ["Si", 1.0, 0.5, 0.2276], ["Si", 0.1667, 0.8333, 0.2276], ["Si", 0.0, 0.0, 0.2276], ["Si", 0.1667, 0.3333, 0.2276], ["Si", 0.3333, 0.6667, 0.2276], ["Si", 0.3333, 0.1667, 0.2276], ["Si", 0.5, 0.5, 0.2276], ["Si", 0.6667, 0.8333, 0.2276], ["Si", 0.5, 1.0, 0.2276], ["Si", 0.6667, 0.3333, 0.2276], ["Si", 0.8333, 0.6667, 0.2276], ["Si", 0.8333, 0.1667, 0.2276], ["C", 0.1667, 0.6667, 0.2419], ["C", 0.3333, 0.0, 0.2419], ["C", 0.1667, 0.1667, 0.2419], ["C", 0.3333, 0.5, 0.2419], ["C", 0.5, 0.8333, 0.2419], ["C", 0.5, 0.3333, 0.2419], ["C", 0.6667, 0.6667, 0.2419], ["C", 0.8333, 0.0, 0.2419], ["C", 0.6667, 0.1667, 0.2419], ["C", 0.8333, 0.5, 0.2419], ["C", 0.0, 0.8333, 0.2419], ["C", 0.0, 0.3333, 0.2419], ["H", 0.1667, 0.6667, 0.2661], ["H", 0.3333, 0.0, 0.2661], ["H", 0.1667, 0.1667, 0.2661], ["H", 0.3333, 0.5, 0.2661], ["H", 0.5, 0.8333, 0.2661], ["H", 0.5, 0.3333, 0.2661], ["H", 0.6667, 0.6667, 0.2661], ["H", 0.8333, 0.0, 0.2661], ["H", 0.6667, 0.1667, 0.2661], ["H", 0.8333, 0.5, 0.2661], ["H", 0.0, 0.8333, 0.2661], ["H", 0.0, 0.3333, 0.2661], ["O", 0.1798, 0.845, 0.6584], ["Lu", 0.8439, 0.0164, 0.7415], ["O", 0.8532, 0.5189, 0.912], ["O", 0.1805, 0.6829, 0.913], ["O", 0.8056, 0.0381, 0.7897], ["O", 0.1648, 0.9277, 0.7852], ["O", 0.1656, 0.6327, 0.8051], ["O", 0.9885, 0.4974, 0.6573], ["O", 0.4713, 0.4922, 0.6576], ["O", 0.5027, 0.0159, 0.9616], ["O", 0.5687, 0.6364, 0.853], ["O", 0.0112, 0.6358, 0.8642], ["O", 0.6354, 0.4558, 0.7745], ["Al", 0.2456, 0.0163, 0.8707], ["O", 0.8572, 0.334, 0.7789], ["Lu", 0.8492, 0.3169, 0.9373], ["O", 0.0701, 0.9653, 0.8556], ["O", 0.6671, 0.8626, 0.6559], ["Al", 0.2968, 0.6372, 0.777], ["O", 0.3942, 0.8803, 0.7034], ["O", 0.1882, 0.3545, 0.9603], ["Lu", 0.6754, 0.5181, 0.9336], ["O", 0.4929, 0.8585, 0.9002], ["O", 0.6457, 0.3413, 0.6561], ["Lu", 0.8325, 0.3991, 0.8698], ["Lu", 0.4216, 0.4033, 0.8691], ["Al", 0.3532, 0.0046, 0.6804], ["Lu", 0.0367, 0.0075, 0.8079], ["O", 0.8532, 0.6851, 0.6562], ["O", 0.0269, 0.3851, 0.9076], ["O", 0.184, 0.5152, 0.7059], ["Al", 0.5395, 0.2557, 0.8366], ["Al", 0.1242, 0.5887, 0.8433], ["O", 0.4572, 0.3858, 0.8199], ["Al", 0.6411, 0.1407, 0.7154], ["O", 0.6943, 0.7849, 0.7597], ["O", 0.5001, 0.6834, 0.7041], ["Lu", 0.8209, 0.4857, 0.7521], ["O", 0.3036, 0.6464, 0.8573], ["Al", 0.8277, 0.0085, 0.6771], ["O", 0.3098, 0.1549, 0.9612], ["Lu", 0.6448, 0.0317, 0.8726], ["O", 0.8408, 0.1592, 0.9644], ["Al", 0.017, 0.6805, 0.9042], ["O", 0.7004, 0.8418, 0.9643], ["O", 0.491, 0.1744, 0.7998], ["Lu", 0.0455, 0.2409, 0.8735], ["Al", 0.6556, 0.6945, 0.722], ["O", 0.9715, 0.9913, 0.6556], ["Lu", 0.4729, 0.3369, 0.6898], ["O", 0.2372, 0.7451, 0.7557], ["Al", 0.3217, 0.3677, 0.9319], ["O", 0.3219, 0.6616, 0.9632], ["O", 0.9667, 0.6526, 0.7157], ["Lu", 0.8144, 0.503, 0.6823], ["O", 0.5805, 0.0729, 0.7524], ["O", 0.3148, 0.3732, 0.7102], ["O", 0.6821, 0.2129, 0.9029], ["O", 0.2064, 0.9578, 0.7108], ["Al", 0.1511, 0.971, 0.9415], ["O", 0.0243, 0.5002, 0.9625], ["O", 0.0102, 0.3976, 0.8432], ["O", 0.6735, 0.4395, 0.8515], ["Lu", 0.5118, 0.7309, 0.9346], ["Al", 0.3173, 0.7777, 0.8858], ["O", 0.8434, 0.1637, 0.6549], ["Al", 0.3364, 0.5221, 0.684], ["O", 0.3369, 0.1487, 0.6577], ["O", 0.497, 0.5115, 0.9626], ["O", 0.4637, 0.7025, 0.7969], ["O", 0.3559, 0.6797, 0.658], ["Al", 0.2292, 0.3056, 0.7454], ["O", 0.1628, 0.8439, 0.9641], ["Lu", 0.6995, 0.583, 0.8146], ["O", 0.3391, 0.534, 0.9161], ["Al", 0.4665, 0.3153, 0.7849], ["O", 0.2691, 0.0206, 0.9107], ["O", 0.6765, 0.2024, 0.8421], ["O", 0.9664, 0.1349, 0.7041], ["O", 0.4857, 0.1536, 0.7063], ["Lu", 0.0025, 0.3316, 0.6868], ["Al", 0.5175, 0.8444, 0.6823], ["Lu", 0.6782, 0.1431, 0.7944], ["O", 0.7126, 0.7313, 0.9142], ["O", 0.6665, 0.3377, 0.9618], ["Al", 0.1746, 0.5268, 0.9347], ["O", 0.2341, 0.4533, 0.7685], ["Al", 0.6779, 0.8506, 0.7972], ["O", 0.844, 0.0367, 0.8802], ["Lu", 0.3459, 0.0209, 0.7495], ["O", 0.9178, 0.6413, 0.7879], ["O", 0.663, 0.5301, 0.7136], ["Lu", 0.1855, 0.7062, 0.7051], ["Lu", 0.4817, 0.1533, 0.9297], ["O", 0.0601, 0.1691, 0.7627], ["O", 0.6013, 0.9013, 0.8321], ["O", 0.34, 0.2318, 0.7571], ["Lu", 0.8442, 0.8438, 0.8713], ["O", 0.6825, 0.0059, 0.7027], ["O", 0.3017, 0.8934, 0.8613], ["Lu", 0.0397, 0.3195, 0.7953], ["O", 0.8098, 0.8219, 0.8203], ["O", 0.181, 0.3706, 0.6566], ["Al", 0.8465, 0.8278, 0.9437], ["O", 0.4799, 0.3618, 0.9146], ["Lu", 0.0037, 0.8581, 0.6882], ["Al", 0.4718, 0.7139, 0.8375], ["O", 0.3974, 0.1872, 0.862], ["O", 0.7976, 0.3221, 0.7127], ["O", 0.2238, 0.2712, 0.8973], ["O", 0.989, 0.8305, 0.9155], ["O", 0.0016, 0.9834, 0.9616], ["O", 0.8159, 0.8521, 0.707], ["Al", 0.1061, 0.7426, 0.784], ["O", 0.8305, 0.6771, 0.9651], ["O", 0.097, 0.2096, 0.8275], ["O", 0.4901, 0.9898, 0.6555]]}, "structure_after_r2scan": {"lattice_angstrom": [[9.228, 5.328, 0.0], [-9.228, 5.328, 0.0], [0.0, 0.0, 44.248]], "sites_fractional": [["Si", 0.9973, 0.4989, 0.6199], ["Si", 0.1679, 0.8337, 0.6201], ["Si", 0.9949, 0.9995, 0.6187], ["Si", 0.1683, 0.3389, 0.6199], ["Si", 0.3353, 0.668, 0.6202], ["Si", 0.331, 0.1619, 0.6203], ["Si", 0.4931, 0.4975, 0.6205], ["Si", 0.6645, 0.8358, 0.6186], ["Si", 0.4985, 0.9984, 0.6187], ["Si", 0.6596, 0.3328, 0.6193], ["Si", 0.8352, 0.6705, 0.6192], ["Si", 0.8329, 0.1662, 0.6181], ["C", 0.1661, 0.6661, 0.6067], ["C", 0.332, 0.9985, 0.6049], ["C", 0.1655, 0.1676, 0.6069], ["C", 0.3329, 0.5026, 0.6048], ["C", 0.4983, 0.8328, 0.6045], ["C", 0.4942, 0.332, 0.6054], ["C", 0.6643, 0.6661, 0.6068], ["C", 0.8309, 0.9994, 0.6038], ["C", 0.6652, 0.1676, 0.6057], ["C", 0.8309, 0.5001, 0.6057], ["C", 0.0021, 0.8356, 0.6053], ["C", 0.9995, 0.3344, 0.6052], ["Si", 0.1667, 0.6665, 0.5631], ["Si", 0.3328, 0.9996, 0.5625], ["Si", 0.1667, 0.167, 0.5632], ["Si", 0.3334, 0.5006, 0.5625], ["Si", 0.4994, 0.8328, 0.5623], ["Si", 0.4985, 0.333, 0.5627], ["Si", 0.6658, 0.6661, 0.5631], ["Si", 0.8328, 0.9997, 0.5619], ["Si", 0.6663, 0.1669, 0.5626], ["Si", 0.8329, 0.4998, 0.5628], ["Si", 0.0008, 0.8338, 0.5626], ["Si", 0.0001, 0.3338, 0.5626], ["C", 0.1667, 0.5, 0.5483], ["C", 0.3333, 0.8333, 0.5483], ["C", 0.1667, 1.0, 0.5483], ["C", 0.3333, 0.3333, 0.5483], ["C", 0.5, 0.6667, 0.5483], ["C", 0.5, 0.1667, 0.5483], ["C", 0.6667, 0.5, 0.5483], ["C", 0.8333, 0.8333, 0.5483], ["C", 0.6667, 1.0, 0.5483], ["C", 0.8333, 0.3333, 0.5483], ["C", 0.0, 0.6667, 0.5483], ["C", 0.0, 0.1667, 0.5483], ["Si", 0.1667, 0.5, 0.5055], ["Si", 0.3333, 0.8333, 0.5055], ["Si", 0.1667, 1.0, 0.5055], ["Si", 0.3333, 0.3333, 0.5055], ["Si", 0.5, 0.6667, 0.5055], ["Si", 0.5, 0.1667, 0.5055], ["Si", 0.6667, 0.5, 0.5055], ["Si", 0.8333, 0.8333, 0.5055], ["Si", 0.6667, 1.0, 0.5055], ["Si", 0.8333, 0.3333, 0.5055], ["Si", 0.0, 0.6667, 0.5055], ["Si", 0.0, 0.1667, 0.5055], ["C", 0.1667, 0.6667, 0.4913], ["C", 0.3333, 0.0, 0.4913], ["C", 0.1667, 0.1667, 0.4913], ["C", 0.3333, 0.5, 0.4913], ["C", 0.5, 0.8333, 0.4913], ["C", 0.5, 0.3333, 0.4913], ["C", 0.6667, 0.6667, 0.4913], ["C", 0.8333, 0.0, 0.4913], ["C", 0.6667, 0.1667, 0.4913], ["C", 0.8333, 0.5, 0.4913], ["C", 0.0, 0.8333, 0.4913], ["C", 0.0, 0.3333, 0.4913], ["Si", 0.1667, 0.6667, 0.4486], ["Si", 0.3333, 0.0, 0.4486], ["Si", 0.1667, 0.1667, 0.4486], ["Si", 0.3333, 0.5, 0.4486], ["Si", 0.5, 0.8333, 0.4486], ["Si", 0.5, 0.3333, 0.4486], ["Si", 0.6667, 0.6667, 0.4486], ["Si", 0.8333, 0.0, 0.4486], ["Si", 0.6667, 0.1667, 0.4486], ["Si", 0.8333, 0.5, 0.4486], ["Si", 0.0, 0.8333, 0.4486], ["Si", 0.0, 0.3333, 0.4486], ["C", 1.0, 0.5, 0.4345], ["C", 0.1667, 0.8333, 0.4345], ["C", 0.0, 0.0, 0.4345], ["C", 0.1667, 0.3333, 0.4345], ["C", 0.3333, 0.6667, 0.4345], ["C", 0.3333, 0.1667, 0.4345], ["C", 0.5, 0.5, 0.4345], ["C", 0.6667, 0.8333, 0.4345], ["C", 0.5, 1.0, 0.4345], ["C", 0.6667, 0.3333, 0.4345], ["C", 0.8333, 0.6667, 0.4345], ["C", 0.8333, 0.1667, 0.4345], ["Si", 1.0, 0.5, 0.3917], ["Si", 0.1667, 0.8333, 0.3917], ["Si", 0.0, 0.0, 0.3917], ["Si", 0.1667, 0.3333, 0.3917], ["Si", 0.3333, 0.6667, 0.3917], ["Si", 0.3333, 0.1667, 0.3917], ["Si", 0.5, 0.5, 0.3917], ["Si", 0.6667, 0.8333, 0.3917], ["Si", 0.5, 1.0, 0.3917], ["Si", 0.6667, 0.3333, 0.3917], ["Si", 0.8333, 0.6667, 0.3917], ["Si", 0.8333, 0.1667, 0.3917], ["C", 0.1667, 0.6667, 0.3775], ["C", 0.3333, 0.0, 0.3775], ["C", 0.1667, 0.1667, 0.3775], ["C", 0.3333, 0.5, 0.3775], ["C", 0.5, 0.8333, 0.3775], ["C", 0.5, 0.3333, 0.3775], ["C", 0.6667, 0.6667, 0.3775], ["C", 0.8333, 0.0, 0.3775], ["C", 0.6667, 0.1667, 0.3775], ["C", 0.8333, 0.5, 0.3775], ["C", 0.0, 0.8333, 0.3775], ["C", 0.0, 0.3333, 0.3775], ["H", 0.1667, 0.6667, 0.3533], ["H", 0.3333, 0.0, 0.3533], ["H", 0.1667, 0.1667, 0.3533], ["H", 0.3333, 0.5, 0.3533], ["H", 0.5, 0.8333, 0.3533], ["H", 0.5, 0.3333, 0.3533], ["H", 0.6667, 0.6667, 0.3533], ["H", 0.8333, 0.0, 0.3533], ["H", 0.6667, 0.1667, 0.3533], ["H", 0.8333, 0.5, 0.3533], ["H", 0.0, 0.8333, 0.3533], ["H", 0.0, 0.3333, 0.3533], ["Si", 0.0062, 0.4995, 0.9994], ["Si", 0.168, 0.8334, 0.0003], ["Si", 0.0008, 0.9971, 0.9999], ["Si", 0.1689, 0.3349, 0.9983], ["Si", 0.3314, 0.6649, 0.9998], ["Si", 0.3312, 0.1664, 0.9986], ["Si", 0.4998, 0.5015, 0.0002], ["Si", 0.6728, 0.8344, 0.0011], ["Si", 0.5009, 0.0016, 0.9982], ["Si", 0.6667, 0.3305, 0.9999], ["Si", 0.8345, 0.6659, 0.0022], ["Si", 0.8353, 0.1623, 0.0006], ["C", 0.1677, 0.6671, 0.0142], ["C", 0.3346, 0.0019, 0.0136], ["C", 0.1659, 0.1664, 0.0127], ["C", 0.3333, 0.4994, 0.0142], ["C", 0.5019, 0.8334, 0.0125], ["C", 0.4997, 0.3326, 0.013], ["C", 0.6667, 0.6652, 0.0152], ["C", 0.8372, 0.9984, 0.0149], ["C", 0.668, 0.1657, 0.014], ["C", 0.8358, 0.4979, 0.0132], ["C", 0.0011, 0.8329, 0.015], ["C", 0.0028, 0.3324, 0.0139], ["Si", 0.1667, 0.6665, 0.0568], ["Si", 0.3338, 0.0008, 0.0564], ["Si", 0.1661, 0.1665, 0.0563], ["Si", 0.333, 0.4997, 0.0567], ["Si", 0.5001, 0.8334, 0.0562], ["Si", 0.4995, 0.3326, 0.0564], ["Si", 0.6661, 0.6662, 0.0573], ["Si", 0.8344, 0.9996, 0.0572], ["Si", 0.6665, 0.1665, 0.0566], ["Si", 0.834, 0.4992, 0.0566], ["Si", 0.0002, 0.8336, 0.0572], ["Si", 0.001, 0.3334, 0.0566], ["C", 0.1667, 0.5, 0.071], ["C", 0.3333, 0.8333, 0.071], ["C", 0.1667, 1.0, 0.071], ["C", 0.3333, 0.3333, 0.071], ["C", 0.5, 0.6667, 0.071], ["C", 0.5, 0.1667, 0.071], ["C", 0.6667, 0.5, 0.071], ["C", 0.8333, 0.8333, 0.071], ["C", 0.6667, 1.0, 0.071], ["C", 0.8333, 0.3333, 0.071], ["C", 0.0, 0.6667, 0.071], ["C", 0.0, 0.1667, 0.071], ["Si", 0.1667, 0.5, 0.1138], ["Si", 0.3333, 0.8333, 0.1138], ["Si", 0.1667, 1.0, 0.1138], ["Si", 0.3333, 0.3333, 0.1138], ["Si", 0.5, 0.6667, 0.1138], ["Si", 0.5, 0.1667, 0.1138], ["Si", 0.6667, 0.5, 0.1138], ["Si", 0.8333, 0.8333, 0.1138], ["Si", 0.6667, 1.0, 0.1138], ["Si", 0.8333, 0.3333, 0.1138], ["Si", 0.0, 0.6667, 0.1138], ["Si", 0.0, 0.1667, 0.1138], ["C", 0.1667, 0.6667, 0.1281], ["C", 0.3333, 0.0, 0.1281], ["C", 0.1667, 0.1667, 0.1281], ["C", 0.3333, 0.5, 0.1281], ["C", 0.5, 0.8333, 0.1281], ["C", 0.5, 0.3333, 0.1281], ["C", 0.6667, 0.6667, 0.1281], ["C", 0.8333, 0.0, 0.1281], ["C", 0.6667, 0.1667, 0.1281], ["C", 0.8333, 0.5, 0.1281], ["C", 0.0, 0.8333, 0.1281], ["C", 0.0, 0.3333, 0.1281], ["Si", 0.1667, 0.6667, 0.1707], ["Si", 0.3333, 0.0, 0.1707], ["Si", 0.1667, 0.1667, 0.1707], ["Si", 0.3333, 0.5, 0.1707], ["Si", 0.5, 0.8333, 0.1707], ["Si", 0.5, 0.3333, 0.1707], ["Si", 0.6667, 0.6667, 0.1707], ["Si", 0.8333, 0.0, 0.1707], ["Si", 0.6667, 0.1667, 0.1707], ["Si", 0.8333, 0.5, 0.1707], ["Si", 0.0, 0.8333, 0.1707], ["Si", 0.0, 0.3333, 0.1707], ["C", 1.0, 0.5, 0.1848], ["C", 0.1667, 0.8333, 0.1848], ["C", 0.0, 0.0, 0.1848], ["C", 0.1667, 0.3333, 0.1848], ["C", 0.3333, 0.6667, 0.1848], ["C", 0.3333, 0.1667, 0.1848], ["C", 0.5, 0.5, 0.1848], ["C", 0.6667, 0.8333, 0.1848], ["C", 0.5, 1.0, 0.1848], ["C", 0.6667, 0.3333, 0.1848], ["C", 0.8333, 0.6667, 0.1848], ["C", 0.8333, 0.1667, 0.1848], ["Si", 1.0, 0.5, 0.2276], ["Si", 0.1667, 0.8333, 0.2276], ["Si", 0.0, 0.0, 0.2276], ["Si", 0.1667, 0.3333, 0.2276], ["Si", 0.3333, 0.6667, 0.2276], ["Si", 0.3333, 0.1667, 0.2276], ["Si", 0.5, 0.5, 0.2276], ["Si", 0.6667, 0.8333, 0.2276], ["Si", 0.5, 1.0, 0.2276], ["Si", 0.6667, 0.3333, 0.2276], ["Si", 0.8333, 0.6667, 0.2276], ["Si", 0.8333, 0.1667, 0.2276], ["C", 0.1667, 0.6667, 0.2419], ["C", 0.3333, 0.0, 0.2419], ["C", 0.1667, 0.1667, 0.2419], ["C", 0.3333, 0.5, 0.2419], ["C", 0.5, 0.8333, 0.2419], ["C", 0.5, 0.3333, 0.2419], ["C", 0.6667, 0.6667, 0.2419], ["C", 0.8333, 0.0, 0.2419], ["C", 0.6667, 0.1667, 0.2419], ["C", 0.8333, 0.5, 0.2419], ["C", 0.0, 0.8333, 0.2419], ["C", 0.0, 0.3333, 0.2419], ["H", 0.1667, 0.6667, 0.2661], ["H", 0.3333, 0.0, 0.2661], ["H", 0.1667, 0.1667, 0.2661], ["H", 0.3333, 0.5, 0.2661], ["H", 0.5, 0.8333, 0.2661], ["H", 0.5, 0.3333, 0.2661], ["H", 0.6667, 0.6667, 0.2661], ["H", 0.8333, 0.0, 0.2661], ["H", 0.6667, 0.1667, 0.2661], ["H", 0.8333, 0.5, 0.2661], ["H", 0.0, 0.8333, 0.2661], ["H", 0.0, 0.3333, 0.2661], ["O", 0.1782, 0.8412, 0.6581], ["Lu", 0.8359, 0.0049, 0.7413], ["O", 0.8486, 0.5045, 0.9113], ["O", 0.1763, 0.6644, 0.9126], ["O", 0.8012, 0.0248, 0.79], ["O", 0.1667, 0.9116, 0.7855], ["O", 0.1596, 0.6102, 0.8045], ["O", 0.989, 0.494, 0.6574], ["O", 0.4674, 0.4843, 0.6575], ["O", 0.4997, 0.0121, 0.9618], ["O", 0.5641, 0.6184, 0.8526], ["O", 0.009, 0.619, 0.8635], ["O", 0.6311, 0.4376, 0.774], ["Al", 0.2449, 0.0019, 0.871], ["O", 0.8561, 0.3202, 0.7782], ["Lu", 0.8452, 0.3056, 0.9374], ["O", 0.0683, 0.945, 0.8555], ["O", 0.6643, 0.8573, 0.6557], ["Al", 0.2925, 0.6183, 0.7762], ["O", 0.39, 0.8724, 0.7036], ["O", 0.1839, 0.3484, 0.9605], ["Lu", 0.6753, 0.5087, 0.9339], ["O", 0.4896, 0.8341, 0.8995], ["O", 0.6445, 0.3385, 0.656], ["Lu", 0.8259, 0.3796, 0.8695], ["Lu", 0.4137, 0.3878, 0.8696], ["Al", 0.3511, 0.9988, 0.68], ["Lu", 0.0365, 0.9894, 0.8079], ["O", 0.8534, 0.681, 0.6561], ["O", 0.0219, 0.3672, 0.9077], ["O", 0.183, 0.5067, 0.7058], ["Al", 0.5335, 0.241, 0.8362], ["Al", 0.118, 0.5672, 0.8428], ["O", 0.4526, 0.3689, 0.8196], ["Al", 0.6408, 0.1344, 0.7148], ["O", 0.6914, 0.7732, 0.7595], ["O", 0.4977, 0.6751, 0.7037], ["Lu", 0.8193, 0.4737, 0.7517], ["O", 0.2977, 0.6272, 0.8566], ["Al", 0.8245, 0.0014, 0.6768], ["O", 0.3162, 0.169, 0.9605], ["Lu", 0.6361, 0.0123, 0.8726], ["O", 0.8383, 0.1504, 0.9646], ["Al", 0.0139, 0.6633, 0.9034], ["O", 0.6961, 0.8341, 0.964], ["O", 0.4857, 0.1589, 0.7994], ["Lu", 0.0387, 0.2208, 0.8742], ["Al", 0.6523, 0.685, 0.7217], ["O", 0.9687, 0.9859, 0.6555], ["Lu", 0.4699, 0.3282, 0.6898], ["O", 0.2343, 0.7286, 0.7552], ["Al", 0.3153, 0.3426, 0.9332], ["O", 0.3203, 0.6525, 0.9628], ["O", 0.9664, 0.6464, 0.7154], ["Lu", 0.8133, 0.499, 0.682], ["O", 0.5819, 0.0644, 0.7517], ["O", 0.3094, 0.361, 0.7098], ["O", 0.6779, 0.1966, 0.9028], ["O", 0.2064, 0.9552, 0.7105], ["Al", 0.1385, 0.9504, 0.9398], ["O", 0.0204, 0.491, 0.9622], ["O", 0.0034, 0.3767, 0.8431], ["O", 0.6728, 0.4244, 0.85], ["Lu", 0.507, 0.7094, 0.9345], ["Al", 0.3139, 0.7578, 0.8857], ["O", 0.8427, 0.1585, 0.6548], ["Al", 0.334, 0.5128, 0.6836], ["O", 0.3361, 0.1437, 0.6575], ["O", 0.4992, 0.5065, 0.9627], ["O", 0.4588, 0.6826, 0.7964], ["O", 0.3533, 0.6745, 0.658], ["Al", 0.2235, 0.2868, 0.7449], ["O", 0.1636, 0.8393, 0.964], ["Lu", 0.6939, 0.5661, 0.8139], ["O", 0.3344, 0.5116, 0.9161], ["Al", 0.4602, 0.2988, 0.7844], ["O", 0.2654, 0.0093, 0.911], ["O", 0.6686, 0.184, 0.842], ["O", 0.962, 0.1263, 0.7044], ["O", 0.486, 0.1464, 0.7057], ["Lu", 0.0002, 0.324, 0.6868], ["Al", 0.5138, 0.8368, 0.682], ["Lu", 0.6761, 0.1321, 0.7941], ["O", 0.7111, 0.7197, 0.914], ["O", 0.6662, 0.3311, 0.9619], ["Al", 0.1721, 0.5082, 0.9353], ["O", 0.2277, 0.4331, 0.7681], ["Al", 0.6758, 0.8368, 0.7974], ["O", 0.8376, 0.0184, 0.8795], ["Lu", 0.3444, 0.0028, 0.7488], ["O", 0.9165, 0.6282, 0.7873], ["O", 0.6601, 0.5215, 0.7134], ["Lu", 0.1816, 0.6952, 0.7027], ["Lu", 0.4783, 0.1443, 0.9295], ["O", 0.0558, 0.1491, 0.7628], ["O", 0.5968, 0.8824, 0.8318], ["O", 0.3358, 0.2151, 0.7562], ["Lu", 0.8395, 0.827, 0.871], ["O", 0.6787, 0.9974, 0.7021], ["O", 0.3105, 0.8851, 0.8625], ["Lu", 0.0349, 0.2998, 0.7955], ["O", 0.8075, 0.8057, 0.8197], ["O", 0.1784, 0.3654, 0.6565], ["Al", 0.8405, 0.819, 0.9439], ["O", 0.4807, 0.3527, 0.9141], ["Lu", 0.0032, 0.8545, 0.6883], ["Al", 0.4668, 0.6956, 0.8371], ["O", 0.3941, 0.174, 0.8623], ["O", 0.7975, 0.3146, 0.7121], ["O", 0.2164, 0.248, 0.8981], ["O", 0.9855, 0.8143, 0.915], ["O", 0.9993, 0.9753, 0.9608], ["O", 0.8117, 0.8437, 0.7067], ["Al", 0.1053, 0.7258, 0.7838], ["O", 0.8283, 0.6708, 0.9651], ["O", 0.0941, 0.1915, 0.8281], ["O", 0.4867, 0.9827, 0.6555]]}, "definitions": "The barrier for holes is the channel's valence edge less the insulator's, and that for electrons is the insulator's conduction edge less the channel's. By our own rule, the glass's valence edge passes over one filled level for every 20 anions, which in oxides usually puts it 0.2 to 0.7 eV under the highest, and with nitrogen can put it further. Its conduction edge passes over up to as many empty levels that are spread over fewer than ten atoms.", "run_times": ["r²SCAN and HSE06 on the channel's crystal (8 atoms): 8 s on 16 vCPUs (Intel Xeon).", "melt, quench and vibrations of the glass with PET-MAD, 6 runs (110 atoms): 2,992 to 3,443 s each on 4 vCPUs (AMD EPYC).", "r²SCAN relaxation of the glass in the DFT code, 6 runs (110 atoms): 153 to 963 s each on 16 vCPUs (AMD EPYC, Intel Xeon).", "levels of the glass in the DFT code, once with HSE06 and twice with dielectric-dependent PBE0, 6 runs (110 atoms): 305 to 1,086 s each on 16 vCPUs (AMD EPYC, Intel Xeon).", "melt and quench of the insulator on the channel with PET-MAD, 10 runs (285 atoms): 688 to 1,460 s each on 16 vCPUs (AMD EPYC, Intel Xeon).", "r²SCAN relaxation of the stack in the DFT code, 10 runs (381 atoms): 177 to 743 s each on 16 vCPUs (AMD EPYC, Intel Xeon)."]}